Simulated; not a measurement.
{"formula": "Ba2PdP3", "space_group": "P2_1/c", "property": "surface energy and work function", "of": {"face": "(0 0 1)", "termination": "Ba, with 2 P at 0.44 Å beneath it as cut"}, "method": {"name": "r²SCAN+rVV10 on a slab", "program": "dft", "known_error": "In our r²SCAN tests, work functions were 0.2 eV too low on average and up to 0.7 (37 faces of 16 crystals), and five elements' mean surface energies within 21% of measurement; compounds' are untested."}, "notes": ["The surface stress is rough: in our test on one face of a metal, it went from 0.8 to 1.9 N/m with the mesh and the thickness.", "The cut breaks 21.5 Ba–P (3.30 to 3.55 Å) bonds per nm², for the two new faces together.", "The slab is bare and stoichiometric. A learned potential (PET-OMat) chose its cut and starting positions, from which r²SCAN+rVV10 relaxed it. A reconstruction may have been missed, and no other thickness was tried."], "values": {"surface_energy_J_per_m2": 0.64, "work_function_eV": 2.58, "tensile_surface_stress_averaged_over_directions_N_per_m": 0.8, "outer_atoms_move_out_from_slab_middle_A": {"Ba": -0.13}}, "structure": {"cell": {"a": 6.451, "b": 7.202, "c": 12.823, "beta": 91.89}, "sites": [["Ba", "4e", 0.1215, 0.2447, 0.1629], ["Ba", "4e", 0.3321, 0.749, 0.5609], ["Pd", "4e", 0.3843, 0.6002, 0.3065], ["P", "4e", 0.1847, 0.108, 0.9046], ["P", "4e", 0.1851, 0.0918, 0.4046], ["P", "4e", 0.403, 0.5731, 0.808]], "relaxed_in": "r²SCAN+rVV10", "starting_structure": "a calculated one from the Materials Project", "slab": {"atoms": 24, "thickness_A": 12.8, "surface_cell": {"a": 6.45, "b": 7.2, "gamma": 90.0}}}, "ground_state": {"method": "r²SCAN+rVV10", "program": "dft", "energy_above_hull_meV_per_atom": 0, "magnetic_order": "none"}, "run_times": {"this_property": ["The learned potential PET-OMat, first guess at the structure, which DFT may not use (24 atoms): 10 s on 4 vCPUs (AMD EPYC).", "The learned potential PET-OMat, screening and relaxations of candidate slabs, 3 runs (at most 112 atoms): from 35 s (1 face) to 4.8 min (14 faces) on 16 vCPUs (AMD EPYC), summing to 6.7 min.", "r²SCAN+rVV10 relaxation in a fixed cell, 3 runs (cell with vacuum): from 62 s (48 atoms, 15 k-points, 5 steps) to 2.1 min (24 atoms, 30 k-points, 6 steps) on 16 vCPUs (Intel Xeon), summing to 4.3 min.", "r²SCAN+rVV10 single point, 6 runs: from 47 s (48 atoms, 40 k-points, cell with vacuum) to 2.0 min (48 atoms, 45 k-points, cell with vacuum) on 16 vCPUs, summing to 7.7 min.", "Together these used 5.0 vCPU-hours.", "These runs were for 3 cuts of its faces together."]}}